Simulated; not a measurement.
{"formula": "Ba2YPuO6", "space_group": "I4/m", "property": "Bader charges", "method": {"name": "r²SCAN+U (U = 1 eV on Pu), with Bader's analysis of the density", "program": "our DFT code", "known_error": "In our tests on over 100 crystals, our DFT code's and VASP's mean charges of an element differed by 0.01 e in the median, and by about 0.3 e at most, in perchlorates, where our DFT code's match a calculation with all the electrons."}, "notes": ["A Bader charge is not an oxidation state: in a salt it's usually smaller, and in an alloy it also counts how the atoms share the space.", "Our own script averages the atoms' charges, and gives any maximum of the density on a bond between two like atoms of a non-metal or metalloid to those atoms.", "The values leave out spin–orbit coupling.", "The remaining notes are on the crystal's structure and ground state.", "r²SCAN+U can choose the wrong magnetic order, or give one to a crystal that really has none."], "caution": "The crystal's structure or ground state is in some doubt; see the notes after the results.", "structure": {"cell": {"a": 6.093, "c": 8.771}, "sites": [["Ba", "4d", 0, 0.5, 0.25], ["Y", "2a", 0, 0, 0], ["Pu", "2b", 0, 0, 0.5], ["O", "4e", 0, 0, 0.2558], ["O", "8h", 0.2074, 0.3059, 0]], "relaxed_in": "r²SCAN+U (U = 1 eV on Pu)", "starting_structure": "a calculated one from the Alexandria database"}, "values": {"mean_charges_e": {"Ba": 1.57, "Y": 2.21, "Pu": 2.57, "O": -1.32}, "mean_basin_volumes_Å3": {"Ba": 23.8, "Y": 12.1, "Pu": 14.3, "O": 14.8}}, "ground_state": {"method": "r²SCAN+U", "program": "our DFT code", "energy_above_hull_meV_per_atom": 0, "magnetic_order": "antiferromagnetic"}, "notes_on_the_results": {"notes": ["The remaining notes are on the crystal's structure and ground state.", "Learned potentials relaxed some other structures of this formula and put them higher, and DFT didn't calculate them, so one may still be lower.", "The ground state's moments on plutonium are the spins alone, without the orbital moments that spin–orbit coupling brings. The real moments on plutonium, and their order, may be quite different, or they may vanish."]}, "run_times": {"this_property": ["Our DFT code, r²SCAN+U single point with Bader charges (20 atoms, 108 k-points, spin-polarised): 1.8 min on 16 vCPUs (Intel Xeon)."]}}